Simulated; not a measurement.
{"formula": "BiVO2(SeO3)2", "space_group": "P2_1/c", "property": "relaxed structure and ground state", "method": {"name": "vdW-DF2", "program": "VASP 6.6.1", "in_general": "The crystal is relaxed with density functional theory in VASP, a plane-wave PAW code, using vdW-DF2, a nonlocal van der Waals functional, with spin. DFT starts from a learned potential's guess (PET-MAD or PET-OMat) where that lies near the starting structure, and from the starting structure too where the guess goes far. A few collinear magnetic orders are tried wherever a moment survives, and the relaxation keeps the starting symmetry unless such an order lowers it. All this is at 0 K, for perfectly ordered crystals, without zero-point energy, spin–orbit coupling or a Hubbard U. VASP gives the energies, forces and stresses, and our own optimiser moves the atoms and the cell, with the stress corrected for the finite cutoff.", "caveats": ["Spin–orbit coupling, which is left out, may narrow this gap. In our tests on 266 insulators with bismuth, pooled over methods from PBE and r²SCAN to hybrids and G₀W₀, it took 0.45 eV off the gap in the median, and up to 1.7."]}, "structure": {"cell": {"a": 7.005, "b": 7.33, "c": 28.095, "beta": 90.04}, "sites": [["Bi", "4e", 0.0727, 0.2278, 0.2891], ["Bi", "4e", 0.3786, 0.7212, 0.3156], ["V", "4e", 0.3599, 0.0396, 0.5573], ["V", "4e", 0.3884, 0.5224, 0.5589], ["Se", "4e", 0.0261, 0.2497, 0.4264], ["Se", "4e", 0.1122, 0.2278, 0.1693], ["Se", "4e", 0.2147, 0.7483, 0.9533], ["Se", "4e", 0.4554, 0.7276, 0.1795], ["O", "4e", 0.0145, 0.5982, 0.8003], ["O", "4e", 0.0321, 0.5595, 0.3027], ["O", "4e", 0.0389, 0.7332, 0.1331], ["O", "4e", 0.1007, 0.562, 0.0487], ["O", "4e", 0.1064, 0.5567, 0.5541], ["O", "4e", 0.2022, 0.7406, 0.3927], ["O", "4e", 0.3019, 0.2476, 0.0378], ["O", "4e", 0.3051, 0.2135, 0.2099], ["O", "4e", 0.3017, 0.7242, 0.2294], ["O", "4e", 0.3664, 0.5587, 0.4688], ["O", "4e", 0.3707, 0.5552, 0.9636], ["O", "4e", 0.3736, 0.0555, 0.3081], ["O", "4e", 0.3738, 0.1026, 0.8048], ["O", "4e", 0.3812, 0.0672, 0.6156], ["O", "4e", 0.4171, 0.0385, 0.1155], ["O", "4e", 0.43, 0.7512, 0.5583]], "relaxed_in": "vdW-DF2", "starting_structure": "a measured one from the Crystallography Open Database", "before_relaxation": {"space_group": "P2_1/c", "cell": {"a": 6.782, "b": 7.176, "c": 27.047, "beta": 90.3}, "sites": [["Bi", "4e", 0.0743, 0.2338, 0.289], ["Bi", "4e", 0.3823, 0.7316, 0.3182], ["V", "4e", 0.3599, 0.0396, 0.5529], ["V", "4e", 0.387, 0.5223, 0.5569], ["Se", "4e", 0.0298, 0.249, 0.4252], ["Se", "4e", 0.1079, 0.2353, 0.1683], ["Se", "4e", 0.2087, 0.7496, 0.9566], ["Se", "4e", 0.4562, 0.7366, 0.1801], ["O", "4e", 0.0179, 0.5936, 0.8022], ["O", "4e", 0.0274, 0.5639, 0.3044], ["O", "4e", 0.0385, 0.7354, 0.1347], ["O", "4e", 0.0947, 0.5642, 0.0505], ["O", "4e", 0.1004, 0.5615, 0.5552], ["O", "4e", 0.209, 0.747, 0.3954], ["O", "4e", 0.2946, 0.2479, 0.0342], ["O", "4e", 0.3042, 0.2288, 0.2076], ["O", "4e", 0.3075, 0.7336, 0.2304], ["O", "4e", 0.3613, 0.5626, 0.4719], ["O", "4e", 0.3646, 0.5622, 0.9705], ["O", "4e", 0.3732, 0.0655, 0.3074], ["O", "4e", 0.3741, 0.0946, 0.8054], ["O", "4e", 0.3984, 0.0696, 0.612], ["O", "4e", 0.4186, 0.0487, 0.114], ["O", "4e", 0.4385, 0.7485, 0.5601]]}}, "values": {"volume_Å3_per_atom": 15.03, "density_g_per_cm3": 5.03, "formation_energy_eV_per_atom": -1.491, "band_gap_eV": 2.37, "least_direct_gap_eV": 2.52, "magnetic_order": "none"}, "measured": ["The calculation began from the structure of COD 4315916 (Li et al., Inorganic Chemistry, 2010, doi:10.1021/ic100462r)."], "notes_on_the_results": {"notes": ["Relaxed BiVO₂(SeO₃)₂: space group P2_1/c, 96 atoms in the primitive cell, 15.03 Å³ per atom, 5.03 g/cm³", "Neighbours: Bi1 and Bi2 have 9 O at 2.32 to 3.00 Å. V1 has 5 O (2 at 1.65 to 1.70 and 3 at 1.98 to 2.17 Å, the nearest two 103° apart) [VO₅ square pyramid; 1 more O at 2.72 Å]. V2 has 6 O (2 at 1.67 to 1.70, 3 at 1.98 to 2.15 and 1 at 2.55 Å, the nearest two 105° apart) [VO₆ octahedron, uneven bonds, angles 72 to 105°]. Se1, Se2, Se3 and Se4 have 3 O at 1.71 to 1.82 Å [SeO₃ trigonal pyramid]. O1 has 1 Se at 1.77 Å and 3 Bi (1 at 2.44, 1 at 2.88 and 1 at 2.90 Å). O2 has 1 Se at 1.78 Å and 3 Bi (1 at 2.48, 1 at 2.72 and 1 at 2.95 Å). O3 and O6 have 1 Se at 1.71 to 1.74 Å and 1 Bi at 2.32 to 2.50 Å (Se–O–Bi 145 to 147°). O4, O5 and O11 have 1 Se at 1.78 to 1.81 Å and 1 V at 1.98 to 2.00 Å (Se–O–V 125 to 134°). O7 and O16 have 2 V (1 at 1.70 and 1 at 2.15 to 2.17 Å) (133 to 157° apart). O8 has 1 Se at 1.77 Å and 2 Bi at 2.33 and 2.76 Å. O9, O12 and O13 have 1 Se at 1.77 to 1.78 Å and 2 Bi at 2.39 to 2.67 Å. O10 has 1 Se at 1.82 Å and 2 V at 1.98 and 2.55 Å. O14 and O15 have 1 V at 1.65 to 1.67 Å and 1 Bi at 2.75 to 3.00 Å (V–O–Bi 139 to 150°). The shortest V–V distance is 3.55 Å.", "The strongest bonds, judged by their lengths, form a three-dimensional network, which would be layers without the V–O bonds of 2.55 Å or more.", "DFT ends in this structure both from the starting structure and from a learned potential's guess.", "Formation energy: −1.491 eV per atom, from rhombohedral Bi (space group R-3m), bcc V (space group Im-3m), trigonal Se (space group P3_121) and O₂ molecules.", "Magnetism: no moments survive from a start with parallel spins.", "Band gap (vdW-DF2): 2.37 eV, indirect, from the zone-boundary point k = (0.5, 0.5, 0) to Γ. The least direct gap is 2.52 eV, at a point near k = (0.03, 0.29, 0.17). Spin–orbit coupling, which is left out, may narrow this gap. In our tests on 266 insulators with bismuth, pooled over methods from PBE and r²SCAN to hybrids and G₀W₀, it took 0.45 eV off the gap in the median, and up to 1.7. Here k is in the reciprocal axes of the conventional cell."]}, "run_times": {"this_calculation": ["The learned potential PET-OMat, first guess at the structure, which DFT may not use (96 atoms): 28 s on 4 vCPUs (Intel Xeon).", "VASP, vdW-DF2 single point, 3 runs (96 atoms): from 31 min (9 k-points, spin-polarised, light settings) to 54 min (18 k-points) on 32 vCPUs, summing to 1.9 h.", "The learned potential PET-OMat, finite-difference Hessian to precondition DFT's relaxation, 2 runs (96 atoms): 39 to 59 s each on 4 vCPUs (AMD EPYC).", "VASP, vdW-DF2 relaxation, 2 runs (96 atoms, 9 k-points, 11 steps): 3.5 to 3.8 h each on 32 vCPUs (AMD EPYC).", "VASP, vdW-DF2 single point with band energies (96 atoms, 12 k-points, bands at 96 k-points): 6.6 h on 32 vCPUs (AMD EPYC).", "Together these used 508 vCPU-hours."]}}